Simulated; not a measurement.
{"formula": "YSc3Se2", "space_group": "C2/m", "property": "magnetic ground state among collinear orders", "method": {"name": "r²SCAN", "program": "dft", "known_error": "On metals with no moment on V to Ni or in an f shell in our tests, it told rightly whether a magnet has a net moment or is an antiferromagnet in 4 of 7, gave moments to 7 of 18 that have no magnetic order, and made weak magnets' moments several times too large. Its competing phases and elements may have used any of our builds. Put on one zero, their energies agreed within 0.13 meV per atom in nine of ten, but about one magnetic run in fifty ended in another state."}, "notes": ["The moments are spins alone, and a site's is that within a sphere whose radius is about 0.4 of its atom's shortest bond.", "A label such as Sc1 counts that element's sites, in the structure's order."], "caution": "Some of these results are doubtful; see the notes after them.", "structure": {"cell": {"a": 15.007, "b": 3.809, "c": 10.115, "beta": 109.3}, "sites": [["Y", "4i", 0.1215, 0, 0.0428], ["Sc", "4i", 0.0589, 0, 0.4028], ["Sc", "4i", 0.2836, 0, 0.6202], ["Sc", "4i", 0.3725, 0, 0.3293], ["Se", "4i", 0.2301, 0, 0.8497], ["Se", "4i", 0.4843, 0, 0.8215]], "relaxed_in": "r²SCAN", "starting_structure": "a calculated one from the Alexandria database"}, "values": {"magnetic_order": "antiferromagnetic", "kind_of_order_is_decided_in_this_method": false, "net_moment_μB_per_formula_unit": 0.0, "site_moments_μB": {"Y": [0.11, -0.11], "Sc1": [0.18, -0.18], "Sc2": [0.06, -0.06], "Sc3": [0.03, -0.03]}, "list_of_orders": [{"order": "spins opposed in all of the Sc1–Sc1 pairs at 3.79 Å and all at 7.73 Å", "energy_meV_per_magnetic_atom": -1.4}, {"order": "the ground state's order (spins opposed in all of the Sc1–Sc1 pairs at 3.79 Å and none at 7.73 Å)", "energy_meV_per_magnetic_atom": -0.9}, {"order": "parallel spins (0.1 μB on Sc)", "energy_meV_per_magnetic_atom": 0}, {"order": "no moments", "energy_meV_per_magnetic_atom": 2.4}]}, "ground_state": {"method": "r²SCAN", "program": "dft", "energy_above_hull_meV_per_atom": 83}, "notes_on_the_results": {"notes": ["By their coarse meshes of k-points, the list's energies can be several meV off.", "The magnetic order is undecided, since the lowest states are too close to rank with confidence. One of them has a net moment of 0.4 μB per formula unit, and the values are for another. Spins are parallel out to 3.46 Å, and opposed in all of the Sc1–Sc1 pairs at 3.81 Å and in all of the Y–Y pairs at 3.81 Å. The spins form alternating (110) layers, 3.7 Å apart. The pairs that Se bridges at over 140° are Sc–Se–Y at 5.84 Å (153°), all opposed. Only some starts reach its moments, and DFT often gives such a metal moments that the real one lacks, so this one's may not be real.", "This is the lowest state found from 13 collinear starts. The list's distances and energies, per magnetic atom, are from rougher runs with fewer k-points, on the structure relaxed from parallel spins. With the two compared states relaxed and with the full k-points, this state lies 3.4 meV per magnetic atom below parallel spins. The order that is lowest in the list has no final run to set against this one, so the pattern of the opposed spins is in doubt. The atoms that count as magnetic here are all of the Y and 1/3 of the Sc."]}}